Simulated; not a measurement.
{"material": "amorphous SiO₂/largely crystalline HfO₂ with an oxide layer of 50% Na and 50% Ti", "family": "dipole layers between amorphous silica and largely crystalline hafnia", "design": {"dopant": "Ti", "codopant": "Na", "share": 50}, "added_cations_1e14_per_cm2": {"Na": 3.63, "Ti": 3.63}, "method": "Learned potentials made this structure. NEP89 quenched the two films, and PET-MAD relaxed them, and then, with every mass set to 25 u, melted the middle of the stack at 5000 K, held it at 3200 K for 4.5 ps, cooled it to 1400 K in 9 ps and then to 100 K, and relaxed it. r²SCAN at 500 eV (PAW, Γ point, dipole correction) then relaxed it for up to 12 steps, towards 0.12 eV/Å. Atoms tagged 0 stayed where the potentials put them, and those tagged 2 moved as one body. The undoped stacks' and crystalline oxides' values were calculated beforehand in the DFT code, with the same PAW files. A threshold shift is the vacuum step of a blank, which is the same stack with a layer of HfO₂, less this stack's.", "check_against_measurements": "This method missed its check: for six elements, differences between mean shifts were 0.32 V off, where 0.25 was allowed and predicting no change gives 0.44. That supports a large change's direction, and not its size. The other quantities are unchecked. No measured shift was compared for Na. Measured with Ti alone, in other stacks: about +0.25 V for 1 nm of its oxide (Maeng et al., Applied Physics Letters 96, 082905, 2010).", "limits": "There is no silicon channel, gate metal or fixed charge, and the layer was put at the interface by hand. The potentials have no explicit long-range electrostatics. PET-MAD's energies favour large dipoles more than r²SCAN's do, so it probably exaggerates differences between layers. The slab's free faces can set its gap. The melt's height is fixed by an assumed volume for each oxide, which the added thickness mostly repeats.", "note": "This is one small glass. Its step scatters from glass to glass by 0.6 to 1.2 V, depending on the layer, so only the mean of many is a prediction. A state's shares are as the DFT code divides it among the atoms, and another division would give other shares.", "zero_of_the_shifts": "The blank only adds HfO₂ to HfO₂, which should shift nothing, yet its vacuum step lies 0.26 ± 0.05 V from that of the stack with no layer, for an unknown cause. So the zero of these shifts is unsure by about that much, and those from the blank were mostly more negative than the measured ones.", "threshold_shift_of_all_cells_V": {"mean": -0.97, "standard_error": 0.075, "cells": 127, "mean_from_the_stack_with_no_layer": -0.704}, "r2SCAN": {"vacuum_step_hafnia_less_silica_eV": -0.645, "slab_gap_eV": 2.755, "highest_filled_state_shares": {"Si": 0.0, "O": 0.93, "Hf": 0.03, "Ti": 0.0, "Na": 0.04}, "lowest_empty_state_shares": {"Si": 0.02, "O": 0.2, "Hf": 0.01, "Ti": 0.76, "Na": 0.01}, "threshold_shift_V": -1.15, "largest_force_left_eV_per_angstrom": 0.064, "dopants": {"Na": {"effective_coordination_number": 4.27, "oxygen_bond_angstrom": 2.351, "share_of_its_oxygens_on_Si": 0.44, "share_of_its_oxygens_on_Hf": 0.69}, "Ti": {"effective_coordination_number": 4.6, "oxygen_bond_angstrom": 1.886, "share_of_its_oxygens_on_Si": 0.42, "share_of_its_oxygens_on_Hf": 0.63}}, "Si_O_Si_bridges": 42, "oxygens_on_one_Si": 12, "O_O_bonds": 0}, "structure_from_the_learned_potentials": {"cell_angstrom": [10.5, 10.5, 28.0], "elements": "Si O O Si O O Si O O O O O O O O O O O Si Si O Si O O O O Si Si O O Si O O Si Si O Si O Si Si O O O O Si Si O O O O O O O Si Si O O O Si Si Si O O Si O O O Si O O O Si O O O O Hf O O O O Hf O O O O Hf O O O O O O Hf O Hf O O Hf O O O O Hf Hf Hf Hf Hf O Hf Hf Hf Hf O Hf Hf Hf O Hf O O O O Hf O Hf O O O O O O O O O O Hf O O Hf O Hf O O O O O Ti O O Na Na Na O O Ti O O Na Ti O Ti", "tags": "001001101000110110010000100110111011001001111000011011011100100101110101111211211112112222121222212212221121211121221122111221112212122211222112111111111111111111", "positions_angstrom": [[9.808, 4.388, 5.869], [6.827, 3.411, 7.663], [9.59, 6.799, 11.967], [0.954, 9.727, 6.316], [6.502, 7.398, 5.32], [4.912, 6.723, 9.793], [2.972, 4.485, 9.056], [2.878, 5.903, 8.225], [8.675, 7.553, 9.641], [0.759, 0.532, 5.331], [5.803, 4.938, 5.872], [9.678, 7.114, 7.324], [5.408, 5.378, 12.386], [4.721, 0.634, 11.307], [9.866, 4.404, 7.484], [3.103, 8.334, 9.205], [10.248, 1.142, 11.646], [4.779, 7.23, 7.158], [6.358, 0.833, 6.304], [9.086, 1.558, 10.591], [8.28, 4.0, 5.475], [10.03, 7.358, 5.761], [0.396, 3.266, 5.376], [7.738, 0.859, 7.203], [6.178, 4.547, 10.035], [0.888, 8.255, 5.635], [6.811, 3.658, 6.066], [9.979, 6.935, 10.423], [2.239, 10.046, 10.94], [4.859, 0.7, 7.02], [10.388, 4.094, 9.0], [2.897, 7.894, 12.041], [8.33, 2.576, 17.103], [3.263, 0.778, 7.455], [5.822, 3.452, 8.909], [3.492, 4.771, 10.613], [3.914, 7.117, 8.501], [10.159, 9.804, 7.338], [6.028, 1.677, 11.223], [6.037, 6.415, 6.516], [4.265, 3.652, 8.482], [10.187, 5.001, 14.582], [5.951, 2.038, 9.655], [1.516, 3.76, 9.015], [5.044, 5.44, 10.816], [0.844, 1.93, 6.181], [7.196, 6.24, 7.674], [6.655, 10.052, 5.323], [10.175, 5.834, 5.194], [2.368, 1.976, 11.52], [10.276, 5.472, 9.827], [2.39, 1.992, 6.744], [0.802, 7.873, 10.333], [3.198, 0.808, 10.672], [7.415, 8.677, 5.718], [5.678, 2.688, 12.438], [9.503, 2.98, 9.857], [3.233, 1.022, 9.068], [9.21, 0.554, 7.85], [8.287, 7.394, 8.092], [0.983, 1.846, 12.422], [6.299, 2.237, 5.46], [8.869, 8.301, 5.073], [2.285, 8.456, 10.637], [10.222, 1.77, 7.381], [0.434, 3.385, 12.698], [7.651, 1.392, 11.397], [9.711, 3.687, 13.802], [7.6, 8.695, 7.36], [9.056, 0.435, 9.434], [2.43, 9.941, 6.984], [4.175, 5.511, 15.438], [6.445, 2.772, 15.056], [0.715, 2.79, 16.974], [6.115, 5.382, 19.082], [6.218, 9.021, 22.916], [6.55, 3.687, 16.97], [2.728, 5.573, 19.188], [2.719, 9.024, 22.917], [9.804, 2.827, 19.116], [6.73, 9.635, 15.697], [8.676, 8.838, 16.386], [9.6, 5.432, 19.288], [4.464, 6.618, 20.913], [8.089, 5.032, 17.291], [4.578, 0.38, 17.253], [4.462, 2.62, 22.489], [9.716, 6.582, 22.874], [0.966, 9.343, 21.104], [2.716, 3.769, 22.927], [8.625, 7.688, 14.73], [6.213, 1.327, 22.86], [8.195, 4.02, 13.229], [2.716, 10.458, 21.384], [0.958, 1.372, 20.904], [6.218, 10.458, 21.387], [4.462, 1.368, 20.904], [4.384, 8.291, 17.571], [9.717, 10.462, 21.39], [9.718, 9.026, 22.922], [9.556, 7.719, 17.988], [4.467, 9.341, 21.098], [7.966, 1.371, 20.908], [4.468, 7.874, 22.494], [0.983, 1.464, 18.752], [8.116, 1.385, 18.82], [0.963, 2.62, 22.494], [2.604, 4.171, 17.425], [6.211, 3.769, 22.917], [0.745, 6.718, 18.745], [7.838, 6.622, 18.691], [10.036, 6.803, 13.852], [7.969, 7.874, 22.495], [6.244, 7.945, 19.269], [6.214, 5.209, 21.393], [2.715, 5.21, 21.4], [4.607, 6.716, 18.826], [0.783, 5.23, 17.399], [0.967, 7.876, 22.499], [9.714, 1.33, 22.865], [2.632, 2.752, 18.887], [2.717, 0.17, 19.17], [9.796, 10.322, 15.462], [9.716, 5.212, 21.4], [7.969, 6.62, 20.912], [2.861, 9.615, 17.257], [9.878, 0.297, 19.309], [6.147, 0.251, 19.307], [7.967, 4.094, 21.107], [7.97, 9.343, 21.102], [4.044, 5.767, 17.046], [2.716, 6.581, 22.87], [9.639, 2.388, 14.724], [2.712, 1.327, 22.855], [0.965, 4.096, 21.112], [6.219, 6.578, 22.865], [6.1, 9.395, 17.706], [7.153, 7.598, 17.052], [4.461, 4.091, 21.102], [7.964, 2.623, 22.494], [9.713, 3.771, 22.926], [4.533, 1.728, 18.766], [1.815, 8.129, 17.984], [0.962, 6.623, 20.916], [6.406, 2.641, 18.728], [5.749, 5.106, 15.165], [1.363, 1.169, 13.847], [2.842, 8.158, 13.946], [3.956, 6.857, 14.559], [4.502, 3.204, 17.271], [7.884, 1.086, 15.214], [4.934, 0.631, 15.02], [6.336, 7.481, 14.826], [3.023, 4.399, 15.25], [8.022, 10.261, 17.696], [9.711, 3.981, 17.733], [3.178, 9.482, 15.121], [1.36, 0.445, 16.941], [2.876, 4.212, 12.804], [0.409, 1.194, 15.463], [1.178, 7.718, 14.342], [6.404, 3.929, 13.62]]}, "structure_after_r2SCAN": {"cell_angstrom": [10.5, 10.5, 28.0], "elements": "Si O O Si O O Si O O O O O O O O O O O Si Si O Si O O O O Si Si O O Si O O Si Si O Si O Si Si O O O O Si Si O O O O O O O Si Si O O O Si Si Si O O Si O O O Si O O O Si O O O O Hf O O O O Hf O O O O Hf O O O O O O Hf O Hf O O Hf O O O O Hf Hf Hf Hf Hf O Hf Hf Hf Hf O Hf Hf Hf O Hf O O O O Hf O Hf O O O O O O O O O O Hf O O Hf O Hf O O O O O Ti O O Na Na Na O O Ti O O Na Ti O Ti", "tags": "001001101000110110010000100110111011001001111000011011011100100101110101111211211112112222121222212212221121211121221122111221112212122211222112111111111111111111", "positions_angstrom": [[9.808, 4.388, 5.869], [6.827, 3.411, 7.663], [9.884, 6.901, 11.907], [0.954, 9.727, 6.316], [6.502, 7.398, 5.32], [4.93, 6.763, 9.76], [2.963, 4.48, 9.036], [2.878, 5.903, 8.225], [8.641, 7.525, 9.648], [0.759, 0.532, 5.331], [5.803, 4.938, 5.872], [9.678, 7.114, 7.324], [5.385, 5.515, 12.304], [4.712, 0.662, 11.3], [9.866, 4.404, 7.484], [3.135, 8.382, 9.138], [10.276, 1.224, 11.578], [4.779, 7.23, 7.158], [6.358, 0.833, 6.304], [9.067, 1.595, 10.564], [8.28, 4.0, 5.475], [10.03, 7.358, 5.761], [0.396, 3.266, 5.376], [7.738, 0.859, 7.203], [6.166, 4.558, 10.006], [0.888, 8.255, 5.635], [6.811, 3.658, 6.066], [10.038, 6.993, 10.328], [2.238, 10.096, 10.9], [4.859, 0.7, 7.02], [10.39, 4.111, 8.993], [2.699, 7.845, 11.88], [8.305, 2.874, 16.73], [3.263, 0.778, 7.455], [5.818, 3.447, 8.898], [3.49, 4.808, 10.572], [3.914, 7.117, 8.501], [10.159, 9.804, 7.338], [6.02, 1.707, 11.183], [6.037, 6.415, 6.516], [4.265, 3.652, 8.482], [10.103, 5.073, 14.408], [5.964, 2.019, 9.604], [1.512, 3.752, 8.985], [5.032, 5.475, 10.75], [0.844, 1.93, 6.181], [7.196, 6.24, 7.674], [6.655, 10.052, 5.323], [10.175, 5.834, 5.194], [2.373, 2.094, 11.337], [10.319, 5.508, 9.782], [2.39, 1.992, 6.744], [0.751, 8.021, 10.018], [3.204, 0.854, 10.639], [7.415, 8.677, 5.718], [5.629, 2.805, 12.288], [9.464, 3.013, 9.811], [3.266, 1.033, 9.042], [9.21, 0.554, 7.85], [8.287, 7.394, 8.092], [0.994, 2.056, 12.245], [6.299, 2.237, 5.46], [8.869, 8.301, 5.073], [2.216, 8.524, 10.494], [10.222, 1.77, 7.381], [0.417, 3.608, 12.384], [7.641, 1.424, 11.384], [9.644, 3.863, 13.462], [7.6, 8.695, 7.36], [9.039, 0.447, 9.43], [2.43, 9.941, 6.984], [4.259, 5.814, 15.095], [6.43, 3.006, 14.807], [0.625, 3.003, 16.546], [6.107, 5.662, 18.591], [6.201, 9.295, 22.49], [6.539, 4.013, 16.684], [2.711, 5.829, 18.776], [2.703, 9.298, 22.492], [9.788, 3.115, 18.729], [6.705, 9.895, 15.258], [8.695, 9.111, 16.009], [9.599, 5.716, 18.871], [4.448, 6.892, 20.488], [8.12, 5.334, 16.888], [4.545, 0.673, 16.819], [4.446, 2.894, 22.064], [9.7, 6.856, 22.449], [0.95, 9.617, 20.679], [2.7, 4.043, 22.502], [8.717, 7.906, 14.392], [6.197, 1.601, 22.435], [8.166, 4.238, 12.857], [2.7, 10.732, 20.958], [0.942, 1.646, 20.479], [6.202, 10.732, 20.962], [4.446, 1.642, 20.478], [4.377, 8.58, 17.133], [9.701, 10.736, 20.965], [9.701, 9.3, 22.497], [9.581, 7.983, 17.554], [4.451, 9.615, 20.673], [7.95, 1.645, 20.483], [4.452, 8.148, 22.068], [0.945, 1.742, 18.358], [8.084, 1.659, 18.408], [0.947, 2.894, 22.069], [2.633, 4.478, 17.054], [6.195, 4.043, 22.492], [0.76, 6.967, 18.342], [7.842, 6.914, 18.27], [10.194, 6.918, 13.8], [7.953, 8.148, 22.069], [6.244, 8.227, 18.84], [6.198, 5.483, 20.968], [2.698, 5.484, 20.974], [4.604, 7.039, 18.419], [0.789, 5.483, 16.98], [0.95, 8.15, 22.074], [9.698, 1.604, 22.439], [2.589, 3.03, 18.462], [2.734, 0.465, 18.764], [9.809, 10.534, 15.046], [9.7, 5.486, 20.975], [7.953, 6.894, 20.487], [2.847, 9.898, 16.895], [9.845, 0.57, 18.884], [6.129, 0.52, 18.869], [7.951, 4.368, 20.682], [7.954, 9.617, 20.676], [4.044, 6.059, 16.686], [2.7, 6.855, 22.445], [9.552, 2.501, 14.269], [2.696, 1.601, 22.43], [0.949, 4.37, 20.687], [6.203, 6.853, 22.439], [6.079, 9.686, 17.239], [7.155, 7.884, 16.632], [4.445, 4.366, 20.677], [7.948, 2.897, 22.069], [9.697, 4.045, 22.501], [4.5, 1.994, 18.357], [1.874, 8.406, 17.723], [0.946, 6.897, 20.491], [6.38, 2.922, 18.385], [5.825, 5.356, 14.922], [1.475, 1.517, 13.686], [2.842, 8.347, 13.745], [4.15, 7.206, 14.275], [4.489, 3.493, 16.905], [7.831, 1.291, 14.829], [4.871, 0.951, 14.574], [6.436, 7.752, 14.366], [3.08, 4.74, 14.856], [8.004, 10.562, 17.246], [9.695, 4.256, 17.329], [3.134, 9.786, 14.74], [1.289, 0.648, 16.615], [2.724, 4.421, 12.67], [0.36, 1.459, 15.175], [1.335, 7.74, 14.459], [6.401, 4.122, 13.392]]}, "run_times": ["melt and quench of 2 cells with the learned potential PET-MAD, 64 runs (162 atoms): 1,758 to 5,861 s each on 4 vCPUs (AMD EPYC, Intel Xeon).", "r²SCAN relaxation, 127 runs (162 atoms): 90 to 885 s each on 16 vCPUs (AMD EPYC, Intel Xeon).", "HSE06 single point, 4 runs (162 atoms): 445 to 780 s each on 16 vCPUs (AMD EPYC, Intel Xeon)."]}